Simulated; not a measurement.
{"formula": "K2Li(SCN)3", "space_group": "Pna2_1", "property": "relaxed structure and formation energy", "method": {"name": "r²SCAN", "program": "dft", "known_error": "On compounds other than oxides and halides in our tests, it missed measured formation enthalpies by 0.06 eV per atom and volumes by 1.6% on average. Its competing phases and elements may have used any of our builds. Put on one zero, their energies agreed within 0.13 meV per atom in nine of ten, but about one magnetic run in fifty ended in another state."}, "notes": ["A learned potential took the relaxation's first steps, and DFT finished it. No distortion of lower symmetry was looked for, except any that an order of spins or orbitals brings, so the crystal may be unstable against one.", "The hull is built from a list of measured and predicted phases of these elements, in the same method. Most of those were relaxed by a learned potential and then loosely by DFT, which in a few left the potential's cell as it was.", "A label such as K1 counts that element's sites, in the structure's order.", "Our list of phases has no other structure of this formula, so none was compared.", "The gap in r²SCAN is typically 20 to 30% too narrow, by our tests."], "structure": {"cell": {"a": 12.091, "b": 9.506, "c": 8.515}, "sites": [["K", "4a", 0.1713, 0.118, 0], ["K", "4a", 0.1764, 0.1341, 0.4999], ["Li", "4a", 0.0853, 0.4655, 0.6466], ["C", "4a", 0.042, 0.7695, 0.2571], ["C", "4a", 0.1142, 0.7498, 0.7473], ["C", "4a", 0.1325, 0.4347, 0.2934], ["N", "4a", 0.0486, 0.2755, 0.7457], ["N", "4a", 0.1437, 0.4319, 0.4306], ["N", "4a", 0.161, 0.6413, 0.7407], ["S", "4a", 0.0478, 0.8988, 0.7554], ["S", "4a", 0.1155, 0.4388, 0.1038], ["S", "4a", 0.1667, 0.8319, 0.272]], "relaxed_in": "r²SCAN", "before_relaxation": {"source": "a calculated one from the Materials Project", "space_group": "Pna2_1", "cell": {"a": 12.393, "b": 9.664, "c": 8.726}, "sites": [["K", "4a", 0.1704, 0.1177, 0], ["K", "4a", 0.1762, 0.1302, 0.4987], ["Li", "4a", 0.0822, 0.465, 0.6414], ["C", "4a", 0.0472, 0.7689, 0.2525], ["C", "4a", 0.1119, 0.7503, 0.7451], ["C", "4a", 0.1317, 0.4336, 0.2926], ["N", "4a", 0.0418, 0.2764, 0.7391], ["N", "4a", 0.1415, 0.4316, 0.4282], ["N", "4a", 0.1568, 0.6418, 0.7366], ["S", "4a", 0.0488, 0.8981, 0.7551], ["S", "4a", 0.1167, 0.4368, 0.1071], ["S", "4a", 0.1687, 0.8311, 0.2693]]}}, "values": {"formation_energy_eV_per_atom": -0.518, "energy_above_hull_meV_per_atom": 59, "cohesive_energy_eV_per_atom": 4.63, "band_gap_eV": 4.89, "gap_is_direct": false, "least_direct_gap_eV": 4.92, "density_g_per_cm3": 1.76, "volume_Å3_per_atom": 20.39, "magnetic_order": "none", "dimensions_of_bonding": 3, "is_polar": true, "nearest_neighbours_Å": {"C–N": 1.18, "C–S": 1.63, "Li–N": 2.0, "K–N": 2.89}, "neighbours": {"K1": "3 N (1 at 2.89, 1 at 2.91 and 1 at 3.02 Å), 5 S at 3.25 to 3.57 Å and 1 Li at 3.51 Å", "K2": "3 N (1 at 2.92, 1 at 2.93 and 1 at 2.96 Å) and 5 S at 3.25 to 3.54 Å", "Li": "3 N (1 at 2.00, 1 at 2.04 and 1 at 2.07 Å) and 1 S at 2.62 Å [LiN₃S, with angles of 99 to 131°]", "C1, C2 and C3": "1 N at 1.18 Å and 1 S at 1.63 Å (N–C–S 179 to 180°)", "N1, N2 and N3": "1 C at 1.18 Å, 1 Li at 2.00 to 2.07 Å and 2 K at 2.89 to 3.02 Å", "S1 and S3": "1 C at 1.63 Å and 4 K at 3.30 to 3.57 Å", "S2": "1 C at 1.63 Å, 1 Li at 2.62 Å and 2 K at 3.25 Å"}, "shortest_distances_of_other_pairs_Å": {"Li–C": 2.86, "K–C": 3.4}, "lowest_mixture_of_other_formulas": [{"formula": "N2", "space_group": "Pa-3", "share_of_atoms": 0.25, "formation_energy_eV_per_atom": -0.016, "structure_is_from": "the Materials Project"}, {"formula": "C", "share_of_atoms": 0.25}, {"formula": "K2S3", "space_group": "Cmc2_1", "share_of_atoms": 0.208, "formation_energy_eV_per_atom": -0.955, "structure_is_from": "the Materials Project"}, {"formula": "K2S2", "space_group": "P-62m", "share_of_atoms": 0.167, "formation_energy_eV_per_atom": -1.112, "structure_is_from": "the Materials Project"}, {"formula": "Li2S", "space_group": "Fm-3m", "share_of_atoms": 0.125, "formation_energy_eV_per_atom": -1.511, "structure_is_from": "the Materials Project"}], "energy_above_that_mixture_meV_per_atom": 59}, "notes_on_the_results": {"notes": ["The formation energy is relative to bcc K, bcc Li, graphite, N₂ molecules and orthorhombic S₈.", "The relaxed crystal is itself among the listed phases, one from the Materials Project, and the Materials Project or the COD lists a sample in its space group.", "No moments survive from a start with parallel spins.", "The band gap is indirect, from the zone-boundary point k = (0.5, 0, 0) to a point near k = (0, 0.39, 0). The least direct gap lies at a point near k = (0, 0.39, 0). Here k is in the reciprocal axes of the conventional cell."]}, "run_times": {"relaxation_and_ground_state": ["The learned potential PET-MAD, first guess at the structure, which DFT may not use (48 atoms): 22 s on 4 vCPUs (Intel Xeon).", "r²SCAN single point, 2 runs (48 atoms): 23 s (12 k-points, spin-polarised) and 29 s (54 k-points) on 16 vCPUs.", "r²SCAN relaxation (48 atoms, 12 k-points, 5 steps): 19 s on 16 vCPUs (AMD EPYC).", "r²SCAN single point with band energies, 3 runs (48 atoms, 12 k-points): from 29 s (bands at 14 k-points) to 68 s (bands at 49 k-points) on 16 vCPUs (AMD EPYC), summing to 2.4 min.", "Together these used 59 vCPU-minutes."]}}